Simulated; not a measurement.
{"formula": "C4H14F2N2O10P2U2", "space_group": "P-1", "property": "relaxed structure and formation energy", "method": {"name": "r²SCAN+rVV10", "program": "dft", "known_error": "On molecular and organic crystals with hydrogen in our tests, none with a Hubbard U, it put 14 formation energies 0.1 eV per atom below their measured enthalpies, and made volumes 5% too small, on average."}, "notes": ["The values with spin–orbit coupling rest on a further run, with no atom moved. All the others leave it out. With Pa to Cm we haven't tested the coupling's effect on the formation energy against measurement, and it can differ much between functionals and between programs.", "The hull is built from a list of measured and predicted phases of these elements, in the same method. Most of those were relaxed by a learned potential and then loosely by DFT, which in a few left the potential's cell as it was.", "In our tests the cohesive energies of Th to Cm missed by up to 1 eV per atom.", "The formation energy leaves out zero-point energy, which matters with so much hydrogen, and in our tests those of compounds rich in N–H bonds lay 0.06 to 0.19 eV per atom below their measured enthalpies.", "An organic compound can lie far above the hull and still keep, since its bonds change only over high barriers.", "The groups are judged by their atoms' distances, and leave out bonds to metals.", "A label such as H1 counts that element's sites, in the structure's order.", "Our list of phases has no other structure of this formula, so none was compared.", "Uranium has no stable isotope, so this crystal is radioactive.", "Where empty 5f levels set the gap, that in r²SCAN+rVV10 can be far narrower than a hybrid functional's, and we haven't tested it against measurement.", "With spin–orbit coupling a gap in r²SCAN+rVV10 is usually too narrow, so it needn't be nearer the real one than the gap without."], "values": {"formation_energy_eV_per_atom": -1.435, "energy_above_hull_meV_per_atom": 126, "cohesive_energy_eV_per_atom": 4.84, "band_gap_eV": 2.74, "gap_is_direct": false, "least_direct_gap_eV": 2.75, "density_g_per_cm3": 3.77, "volume_Å3_per_atom": 10.1, "magnetic_order": "none", "formation_energy_with_spin_orbit_eV_per_atom": -1.441, "band_gap_with_spin_orbit_eV": 2.47, "least_direct_gap_with_spin_orbit_eV": 2.48, "covalent_groups_of_non_metals_per_formula_unit": {"C4H12N2": 1, "HPO3": 2}, "dimensions_of_bonding": 2, "is_polar": false, "nearest_neighbours_Å": {"N–H": 1.03, "H–C": 1.09, "H–P": 1.4, "P–O": 1.52, "U–O": 1.78, "H–F": 1.86}, "neighbours": {"N": "2 H at 1.03 and 1.04 Å (105° apart) and 2 C at 1.49 and 1.50 Å (C–N–C 111°)", "H1, H2, H3 and H7": "1 C at 1.09 Å", "H4": "1 N at 1.04 Å, facing 1 O at 1.79 Å (N–H···O 157°)", "H5": "1 P at 1.40 Å", "H6": "1 N at 1.03 Å, facing 1 F at 1.86 Å (N–H···F 152°)", "U": "5 O (2 at 1.78 to 1.79 and 3 at 2.29 to 2.38 Å, the nearest two 176° apart) and 2 F at 2.39 and 2.41 Å [distorted UO₅F₂ pentagonal bipyramid]", "C1 and C2": "2 H at 1.09 Å (108 to 110° apart), 1 N at 1.49 to 1.50 Å and 1 C at 1.51 Å (N–C–C 110°)", "P": "1 H at 1.40 Å and 3 O (1 at 1.52, 1 at 1.53 and 1 at 1.54 Å)", "O1, O3 and O4": "1 P at 1.52 to 1.54 Å and 1 U at 2.29 to 2.38 Å", "O2 and O5": "1 U at 1.78 to 1.79 Å", "F": "1 H at 1.86 Å (bonded to another atom) and 2 U at 2.39 and 2.41 Å (U–F–U 116°)"}, "lowest_mixture_of_other_formulas": [{"formula": "(NH4)2HPO4", "space_group": "P2_1/c", "share_of_atoms": 0.444, "formation_energy_eV_per_atom": -1.097, "structure_is_from": "the Materials Project"}, {"formula": "U(PO4)F", "space_group": "Pnma", "share_of_atoms": 0.194, "formation_energy_eV_per_atom": -3.193, "structure_is_by_analogy": true}, {"formula": "CH4", "space_group": "I-43m", "share_of_atoms": 0.139, "formation_energy_eV_per_atom": -0.258, "structure_is_from": "the Materials Project"}, {"formula": "C", "share_of_atoms": 0.083}, {"formula": "UO2", "space_group": "Cmce", "share_of_atoms": 0.062, "formation_energy_eV_per_atom": -3.712, "structure_is_from": "our own calculations"}, {"formula": "U3F12·H2O", "space_group": "Cm", "share_of_atoms": 0.042, "formation_energy_eV_per_atom": -3.551, "structure_is_from": "the Materials Project"}, {"formula": "H2O", "space_group": "R-3", "share_of_atoms": 0.035, "formation_energy_eV_per_atom": -1.067, "structure_is_from": "the Materials Project"}], "energy_above_that_mixture_meV_per_atom": 126}, "structure": {"cell": {"a": 6.563, "b": 6.883, "c": 9.009, "alpha": 102.76, "beta": 109.6, "gamma": 97.99}, "sites": [["N", "2i", 0.1791, 0.4077, 0.4887], ["H", "2i", 0.0664, 0.8024, 0.7272], ["H", "2i", 0.11, 0.7979, 0.5437], ["H", "2i", 0.1488, 0.4582, 0.7174], ["H", "2i", 0.2376, 0.4851, 0.4184], ["H", "2i", 0.2718, 0.3609, -0.0226], ["H", "2i", 0.2776, 0.3048, 0.5106], ["H", "2i", 0.3728, 0.6327, 0.7127], ["U", "2i", 0.3159, 0.882, 0.2558], ["C", "2i", 0.0578, 0.703, 0.6123], ["C", "2i", 0.1996, 0.551, 0.6466], ["P", "2i", 0.1807, 0.3303, 0.0927], ["O", "2i", 0.0728, 0.7191, 0.9901], ["O", "2i", 0.0797, 0.889, 0.3123], ["O", "2i", 0.2668, 0.5274, 0.2367], ["O", "2i", 0.2651, 0.1567, 0.1547], ["O", "2i", 0.4394, 0.1262, 0.7879], ["F", "2i", 0.5014, 0.1797, 0.4847]], "relaxed_in": "r²SCAN+rVV10", "before_relaxation": {"source": "a measured one from the Crystallography Open Database", "space_group": "P-1", "cell": {"a": 6.725, "b": 6.901, "c": 9.272, "alpha": 103.19, "beta": 111.03, "gamma": 97.39}, "sites": [["N", "2i", 0.1697, 0.4063, 0.4801], ["H", "2i", 0.0779, 0.7886, 0.7169], ["H", "2i", 0.1068, 0.7854, 0.5559], ["H", "2i", 0.1739, 0.4732, 0.7096], ["H", "2i", 0.2141, 0.4781, 0.423], ["H", "2i", 0.2476, 0.3436, 0.0233], ["H", "2i", 0.2511, 0.3131, 0.4959], ["H", "2i", 0.3607, 0.6237, 0.6982], ["U", "2i", 0.3091, 0.8813, 0.2591], ["C", "2i", 0.061, 0.7002, 0.6137], ["C", "2i", 0.208, 0.55, 0.6427], ["P", "2i", 0.1799, 0.3265, 0.0985], ["O", "2i", 0.0664, 0.7296, 0.9944], ["O", "2i", 0.0846, 0.8922, 0.3158], ["O", "2i", 0.2571, 0.53, 0.2369], ["O", "2i", 0.2664, 0.1654, 0.174], ["O", "2i", 0.4559, 0.1291, 0.7846], ["F", "2i", 0.4994, 0.1793, 0.4893]]}}, "measured": ["The calculation began from the structure of COD 4333384 (Mandal et al., Inorganic Chemistry, 2007, doi:10.1021/ic700866f)."], "notes_on_the_results": {"notes": ["DFT reaches this structure both by itself and after a learned potential has taken the relaxation's first steps. No distortion of lower symmetry was looked for, except any that an order of spins or orbitals brings, so the crystal may be unstable against one.", "Through its 5 O and 2 F, U shares an edge with 1 U, and corners with 3 P. Through its 3 O, P shares corners with 3 U. That count leaves out N and C.", "The strongest bonds, judged by their lengths, form layers and separate C₄H₁₂N₂ groups, and the shortest contact between those is H–O at 1.79 Å. Between atoms other than H it is N–O at 2.78 Å.", "The formation energy is relative to N₂ molecules, H₂ molecules, α-U, graphite, black P (measured enthalpies usually start from red P or else from white P, which lies higher), O₂ molecules and F₂ molecules.", "The relaxed crystal is itself among the listed phases, and the Materials Project or the COD lists a sample in its space group.", "No moments survive from a start with parallel spins.", "The band gap is indirect, from Γ to the zone-boundary point k = (0, 0.5, −0.5). The least direct gap lies at Γ. Here k is in the reciprocal axes of the conventional cell."]}, "run_times": {"relaxation_and_ground_state": ["The learned potential PET-OMat, first guess at the structure, which DFT may not use (36 atoms): 23 s on 4 vCPUs (AMD EPYC).", "r²SCAN+rVV10 single point, 3 runs (36 atoms): from 14 s (18 k-points) to 53 s (36 k-points, spin-polarised) on 16 vCPUs (AMD EPYC), summing to 1.9 min.", "r²SCAN+rVV10 relaxation, 5 runs (36 atoms): from 33 s (36 k-points, 2 steps) to 4.2 min (36 k-points, 18 steps) on 16 vCPUs (AMD EPYC), summing to 8.8 min.", "r²SCAN+rVV10 single point with band energies, 2 runs (36 atoms, 36 k-points): 22 s (bands at 31 k-points) and 30 s (bands at 105 k-points) on 16 vCPUs (AMD EPYC).", "r²SCAN+rVV10+SOC single point with band energies, 2 runs (36 atoms, 18 k-points): 80 s (bands at 13 k-points) and 21 min (with a search for the band edges over many further k-points) on 16 vCPUs (AMD EPYC).", "Together these used 9.0 vCPU-hours."]}}